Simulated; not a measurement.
{"formula": "KCoF3", "space_group": "Pm-3m", "property": "the optical frequencies, with the atoms that move in each", "method": {"name": "lattice dynamics at Γ, starting from the crystal as relaxed in r²SCAN0", "program": "our DFT code", "run_in": "r²SCAN0", "as_run": ["Our DFT code calculated the vibrations at Γ from displacements in r²SCAN0, for the relaxed crystal, in its magnetic order and averaged over that order's domains. The force constants come from a coarser k-mesh than usual, on which soft polar vibrations come out too soft."], "in_general": "The harmonic frequencies at the zone centre of the primitive cell are calculated in the ground state's own method and magnetic order, for a metal or an insulator. They leave out the longitudinal shift, anharmonicity and the rest of the zone, so they can't show that a crystal is stable. Against 15 or more crystals' measurements, r²SCAN's and HSE06's highest frequency was typically 2 or 3% off, more if soft. Our DFT code gives the force constants, or VASP the forces on displaced atoms, from which our own scripts take them. The scripts impose the crystal's symmetry and the acoustic sum rule, and find the modes."}, "values": {"lowest_optical_vibration_at_Γ_in_cm⁻¹": 130, "highest_vibration_at_Γ_without_the_longitudinal_shift_in_cm⁻¹": 454}, "structure": {"cell": {"a": 4.042}, "sites": [["K", "1a", 0, 0, 0], ["Co", "1b", 0.5, 0.5, 0.5], ["F", "3c", 0, 0.5, 0.5]], "relaxed_in": "r²SCAN0", "starting_structure": "a measured one from the Crystallography Open Database"}, "notes_on_the_results": {"notes": ["Our DFT code calculated the vibrations at Γ from displacements in r²SCAN0, for the relaxed crystal, in its magnetic order and averaged over that order's domains. The force constants come from a coarser k-mesh than usual, on which soft polar vibrations come out too soft.", "Optical vibrations at Γ in cm⁻¹, each with the element that has the largest share of its kinetic energy: 130 (×3, 75% K), 173 (×3, 100% F), 226 (×3, 65% F), 454 (×3, 84% F).", "Each element's frequency in cm⁻¹, if one of its atoms moved in every primitive cell, all in step, with the other atoms held, as a root mean square over sites and directions: K 113, Co 228 and F 283. The root mean square of all the frequencies at Γ, with the three acoustic ones as zero, is 247 cm⁻¹."]}, "run_times": {"this_calculation": ["Our DFT code, r²SCAN0 finite-difference Γ-point phonons with their ground state (10 atoms, 3×3×3 k-mesh, spin-polarised): 12 min on 16 vCPUs (AMD EPYC)."]}}